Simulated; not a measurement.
{"formula": "Sc5Re8Si12", "space_group": "Amm2", "property": "Bader charges", "method": {"name": "r²SCAN, with Bader's analysis of the density", "program": "our DFT code", "known_error": "In our tests on over 100 crystals, our DFT code's and VASP's mean charges of an element differed by 0.01 e in the median, and by about 0.3 e at most, in perchlorates, where our DFT code's match a calculation with all the electrons."}, "notes": ["Sites are numbered by element in the order of the structure's list, and are given only where an element's atoms differ by 0.05 e or more.", "A Bader charge is not an oxidation state: in a salt it's usually smaller, and in an alloy it also counts how the atoms share the space.", "Our own script averages the atoms' charges, and gives any maximum of the density on a bond between two like atoms of a non-metal or metalloid to those atoms.", "Electrons between the atoms, as in an electride, count as an atom's unless the density has a maximum there.", "The values leave out spin–orbit coupling."], "values": {"mean_charges_e": {"Sc": 1.57, "Re": -0.82, "Si": -0.11}, "charges_of_unlike_sites_e": {"Sc1": 1.57, "Sc2": 1.51, "Sc3": 1.58, "Sc4": 1.58, "Re1": -0.73, "Re2": -0.8, "Re3": -1.06, "Re4": -0.78, "Re5": -0.83, "Re6": -0.75, "Si1": -0.16, "Si2": -0.07, "Si3": -0.23, "Si4": 0.33, "Si5": -0.24, "Si6": 0.12, "Si7": -0.19, "Si8": -0.21, "Si9": -0.15}, "mean_basin_volumes_Å3": {"Sc": 10.2, "Re": 19.1, "Si": 14.0}}, "structure": {"cell": {"a": 14.439, "b": 19.68, "c": 5.228}, "sites": [["Sc", "2a", 0, 0, 0], ["Sc", "2b", 0.5, 0, 0.4767], ["Sc", "8f", 0.1727, 0.1357, 0.715], ["Sc", "8f", 0.3248, 0.1338, 0.2114], ["Re", "4c", 0.2209, 0, 0.9307], ["Re", "4c", 0.2691, 0, 0.4388], ["Re", "4d", 0, 0.101, 0.4677], ["Re", "4e", 0.5, 0.0843, 0.9664], ["Re", "8f", 0.1246, 0.2057, 0.2081], ["Re", "8f", 0.3925, 0.2011, 0.7116], ["Si", "4c", 0.1034, 0, 0.5742], ["Si", "4c", 0.3785, 0, 0.0878], ["Si", "4d", 0, 0.1402, 0.9732], ["Si", "4d", 0, 0.22, 0.5452], ["Si", "4e", 0.5, 0.1313, 0.4551], ["Si", "4e", 0.5, 0.208, 0.075], ["Si", "8f", 0.1464, 0.081, 0.2215], ["Si", "8f", 0.2577, 0.2499, 0.9619], ["Si", "8f", 0.3512, 0.0783, 0.716]], "relaxed_in": "r²SCAN", "starting_structure": "a calculated one from the Materials Project"}, "ground_state": {"method": "r²SCAN", "program": "our DFT code", "energy_above_hull_meV_per_atom": 0, "magnetic_order": "none"}, "run_times": {"this_property": ["Our DFT code, r²SCAN single point with Bader charges (50 atoms, 144 k-points): 1.8 min on 16 vCPUs (AMD EPYC)."]}}